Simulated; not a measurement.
{"formula": "Ge3Ir2Se3", "space_group": "R-3", "property": "band gap", "method": {"name": "HSE06, without phonons or spin–orbit coupling, but for the values that name the coupling", "program": "dft", "known_error": "In our tests on nine compounds of Pd, Pt or Ir without moments, none an oxide, fluoride or chloride, HSE06 missed the measured gap by 0.3 eV on average, either way."}, "notes": ["In our tests on eight semiconductors of Ru or Ir, HSE06's gaps were 0.3 eV wider than measured on average, and r²SCAN's were the nearer in six.", "The change that spin–orbit coupling makes to the gap is from HSE06 made self-consistent with it."], "structure": {"cell": {"a": 12.154, "c": 14.968}, "sites": [["Ge", "18f", 0.01, 0.1718, 0.3402], ["Ge", "18f", 0.0614, 0.6048, 0.6069], ["Ir", "6c", 0, 0, 0.2532], ["Ir", "18f", 0.001, 0.4974, 0.749], ["Se", "18f", 0.0241, 0.187, 0.8344], ["Se", "18f", 0.051, 0.5965, 0.0967]], "relaxed_in": "r²SCAN", "starting_structure": "a calculated one from the Materials Project"}, "values": {"band_gap_eV": 1.4, "gap_type": "direct", "valence_top_at": "Γ", "conduction_bottom_at": "Γ", "least_direct_gap_eV": 1.4, "band_gap_with_spin_orbit_eV": 1.41, "least_direct_gap_with_spin_orbit_eV": 1.41}, "ground_state": {"method": "r²SCAN", "program": "dft", "energy_above_hull_meV_per_atom": 0, "band_gap_eV": 0.99, "band_gap_with_spin_orbit_eV": 0.99, "magnetic_order": "none"}, "run_times": {"this_property": ["HSE06 single point with band energies (32 atoms, 32 k-points, bands at 1 k-point): 59 s on 32 vCPUs (AMD EPYC).", "HSE06 single point (32 atoms, 32 k-points): 1.9 min on 32 vCPUs (AMD EPYC).", "HSE06 single point (32 atoms, 2×2×2 k-mesh): 26 s on 16 vCPUs (Intel Xeon).", "HSE06+SOC single point (32 atoms, 2×2×2 k-mesh): 1.7 min on 32 vCPUs (AMD EPYC).", "Together these used 2.6 vCPU-hours."]}}